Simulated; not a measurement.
{"formula": "Au4SnSb", "space_group": "C2/m", "property": "Bader charges", "method": {"name": "r²SCAN, with Bader's analysis of the density", "program": "our DFT code", "known_error": "In our tests on over 100 crystals, our DFT code's and VASP's mean charges of an element differed by 0.01 e in the median, and by about 0.3 e at most, in perchlorates, where our DFT code's match a calculation with all the electrons."}, "notes": ["A Bader charge is not an oxidation state: in a salt it's usually smaller, and in an alloy it also counts how the atoms share the space.", "Our own script averages the atoms' charges, and gives any maximum of the density on a bond between two like atoms of a non-metal or metalloid to those atoms.", "Electrons between the atoms, as in an electride, count as an atom's unless the density has a maximum there.", "The values leave out spin–orbit coupling.", "The remaining notes are on the crystal's structure and ground state.", "Another structure of this formula, one from Alexandria in space group P1, lies 24 meV per atom below the crystal."], "structure": {"cell": {"a": 8.675, "b": 5.075, "c": 6.481, "beta": 117.12}, "sites": [["Au", "4i", 0.168, 0, 0.5047], ["Au", "4i", 0.3354, 0, 0.0057], ["Sn", "2a", 0, 0, 0], ["Sb", "2d", 0, 0.5, 0.5]], "relaxed_in": "r²SCAN", "starting_structure": "a calculated one from the Alexandria database"}, "values": {"mean_charges_e": {"Au": -0.39, "Sn": 0.85, "Sb": 0.71}, "mean_basin_volumes_Å3": {"Au": 21.9, "Sn": 19.0, "Sb": 20.2}}, "ground_state": {"method": "r²SCAN", "program": "our DFT code", "energy_above_hull_meV_per_atom": 73, "magnetic_order": "none"}, "run_times": {"this_property": ["Our DFT code, r²SCAN single point with Bader charges (6 atoms, 720 k-points): 28 s on 4 vCPUs (AMD EPYC)."]}}